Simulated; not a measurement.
{"formula": "Sr2ScPuO6", "space_group": "P2_1/c", "property": "magnetic ground state among collinear orders", "method": {"name": "r²SCAN", "program": "dft", "known_error": "On compounds of Ce, Yb and the actinides in our tests, it told rightly whether a magnet has a net moment or is an antiferromagnet in 29 of 41, and gave moments to 30 of 43 that have no magnetic order."}, "notes": ["The moments are spins alone, and a site's is that within a sphere whose radius is about 0.4 of its atom's shortest bond.", "The values with spin–orbit coupling rest on a further run, with no atom moved and the spins started along c. All the others leave it out. A small change in an actinide's spin doesn't show that the coupling matters little.", "A partly filled 5f shell has several states in r²SCAN, and a calculation can end in one that is up to 0.1 eV per atom above the lowest, with another gap and another ranking of the magnetic orders.", "The moments on plutonium are the spins alone, without the orbital moment, which opposes the spin and is usually as large or larger. The real moments on plutonium, and their order, may be quite different, or they may vanish.", "r²SCAN puts the filled 5f levels of plutonium too high and the empty ones too low, so the real gap may be much wider than r²SCAN's, as it was by 1.5 to 2 eV in our tests of three dioxides."], "caution": "Some of these results are doubtful; see the notes after them.", "structure": {"cell": {"a": 5.83, "b": 5.885, "c": 10.096, "beta": 125.08}, "sites": [["Sr", "4e", 0.2406, 0.0363, 0.7493], ["Sc", "2a", 0, 0, 0], ["Pu", "2d", 0.5, 0, 0.5], ["O", "4e", 0.1683, 0.2131, 0.457], ["O", "4e", 0.2424, 0.7115, 0.456], ["O", "4e", 0.3302, 0.0227, 0.2485]], "relaxed_in": "r²SCAN", "starting_structure": "a calculated one from the Alexandria database"}, "values": {"magnetic_order": "ferromagnetic", "kind_of_order_is_decided_in_this_method": false, "net_moment_μB_per_formula_unit": 3.0, "magnetisation_T": 0.25, "site_moments_μB": {"Pu": 2.72}, "with_spin_orbit": {"sizes_of_spin_moments_μB": {"Pu": 2.54}, "net_spin_moment_μB_per_formula_unit": 2.83}, "without_it_on_the_same_k_points": {"sizes_of_spin_moments_μB": {"Pu": 2.72}, "net_spin_moment_μB_per_formula_unit": 3.0}, "list_of_orders": [{"order": "spins opposed in 3/5 of the Pu–Pu pairs at 5.85 Å and none at 5.89 Å", "energy_meV_per_magnetic_atom": -1.7}, {"order": "spins opposed in 2/5 of the Pu–Pu pairs at 5.85 Å and none at 5.89 Å", "energy_meV_per_magnetic_atom": -1.2}, {"order": "spins opposed in 2/5 of the Pu–Pu pairs at 5.85 Å and all at 5.89 Å", "energy_meV_per_magnetic_atom": -1.1}, {"order": "spins opposed in 4/5 of the Pu–Pu pairs at 5.85 Å and none at 5.89 Å", "energy_meV_per_magnetic_atom": -0.4}, {"order": "parallel spins", "energy_meV_per_magnetic_atom": 0}]}, "ground_state": {"method": "r²SCAN", "program": "dft", "energy_above_hull_meV_per_atom": 0}, "notes_on_the_results": {"notes": ["By their coarse meshes of k-points, the list's energies can be several meV off.", "The magnetic order is undecided, since the lowest states are too close to rank with confidence. One of them has opposed spins and no net moment, and the values are for another.", "No state is clearly lower than this one, of those found from nine collinear starts. The list's distances and energies, per Pu, are from rougher runs with fewer k-points, on the structure relaxed from parallel spins. With the full k-points, and relaxed only where that promised a gain, the best other state lies 0.2 meV per Pu lower. That is so slight that parallel spins are shown by convention. The gap depends on the order: in r²SCAN and on the same k-points, another state, with opposed spins and no net moment, has a gap that is 0.07 eV wider. The list leaves out further states, from +0.9 up."]}}